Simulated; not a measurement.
{"formula": "CrTiS3", "space_group": "R-3", "property": "plasma frequency and Fermi velocity", "method": {"name": "r²SCAN", "program": "The DFT code and BoltzTraP2 26.3.1", "known_error": "In our tests on 28 metals, its plasma frequencies missed the measured ones by 13% in the median and were mostly too high, most of all in the magnets Fe and FeSn, at 1.7 and 2.6 times the measured."}, "notes": ["BoltzTraP2 interpolated the bands from 1784 irreducible k-points. The sums over the Fermi surface are at 300 K, without spin–orbit coupling. The plasma frequency is Drude's, unscreened. All electrons are taken to have one mean free path λ, which isn't calculated. Correlations that make electrons heavier are left out.", "These are the figures of the magnetic order that is given, and can change much with that order.", "The remaining notes are on the crystal's structure and ground state.", "Without a U, r²SCAN can turn an insulating sulfide or selenide with moments into a metal, as r²SCAN did GaV₄S₈ in our tests, though most such metals had no gap in HSE06 either.", "r²SCAN can give a metal moments that are too large, or that the real one lacks, and can choose the wrong order."], "caution": "Some of these results are doubtful; see the notes after them.", "structure": {"cell": {"a": 6.037, "c": 16.821}, "sites": [["Cr", "6c", 0, 0, 0.1583], ["Ti", "6c", 0, 0, 0.3417], ["S", "18f", 0.0042, 0.3197, 0.7513]], "relaxed_in": "r²SCAN", "starting_structure": "a calculated one from the Alexandria database"}, "values": {"plasma_frequency_eV": 1.28, "rms_fermi_velocity_1e5_m_per_s": 2.28, "resistivity_times_mean_free_path_1e-16_ohm_m2": 73.4, "lowest_plasma_frequency_eV": 1.22, "highest_plasma_frequency_eV": 1.39, "resistivity_times_mean_free_path_along_best_axis_1e-16_ohm_m2": 63.4, "resistivity_times_mean_free_path_along_worst_axis_1e-16_ohm_m2": 79.6, "spin_polarisation_of_current_percent": 100}, "ground_state": {"method": "r²SCAN", "program": "dft", "energy_above_hull_meV_per_atom": 36, "magnetic_order": "ferromagnetic"}, "notes_on_the_results": {"notes": ["The plasma frequency is 1.22 eV in the ab plane and 1.39 along c, with a root mean square of 1.28.", "The resistivity times λ is 79.6 × 10⁻¹⁶ Ω m² in the ab plane and 63.4 along c, with a harmonic mean of 73.4.", "The mean plasma frequency is 1.28 eV for the majority spin and 0.00 eV for the minority spin, which add in squares. In these sums the two spins have 0.21 and 0.00 states per eV and atom. With one relaxation time, the current's spin polarisation is 100%, in favour of the majority spin.", "In this method it has few carriers, whose number rests on a slight overlap of the bands, so these figures are only rough.", "The remaining notes are on the crystal's structure and ground state.", "The Ti ions lie on a symmetry axis and, by a rough count from the net moment, may have their d level partly filled, and no run started from a Jahn–Teller distortion that alternates from ion to ion. So r²SCAN could have missed a gap that needs such a distortion, or an order of the orbitals or charges."]}, "run_times": {"this_property": ["r²SCAN single point with band energies, 9 runs (10 atoms, 448 k-points, spin-polarised): from 17 s (bands at 320 k-points) to 80 s (bands at 594 k-points) on 16 vCPUs, summing to 5.2 min.", "BoltzTraP2, band interpolation and Boltzmann transport, 4 runs (10 atoms, 6 bands): from 3 s (74 irreducible k-points) to 15 s (1,784 irreducible k-points) on 4 vCPUs (Intel Xeon), summing to 25 s.", "Together these used 85 vCPU-minutes."]}}